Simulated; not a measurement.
{"formula": "BaAgAuBi2", "space_group": "P2_1/m", "property": "surface energy and work function", "of": {"face": "(1 0 0)", "termination": "Bi, with AgBi at 0.34 Å beneath it as cut"}, "method": {"name": "r²SCAN+rVV10 on a slab", "program": "dft", "known_error": "In our r²SCAN tests, work functions were 0.2 eV too low on average and up to 0.7 (37 faces of 16 crystals), and five elements' mean surface energies within 21% of measurement; compounds' are untested."}, "notes": ["The surface stress is rough: in our test on one face of a metal, it went from 0.8 to 1.9 N/m with the mesh and the thickness.", "The cut breaks 10.7 Ba–Bi (3.64 to 3.98 Å), 7.1 Ba–Ag (3.85 Å), 3.6 Ag–Bi (2.98 Å) and 3.6 Au–Bi (2.92 Å) bonds per nm², besides 3.6 Ba–Au (4.14 Å) contacts, for the two new faces together.", "The slab is bare and stoichiometric. A learned potential (PET-OMat) chose its cut and starting positions, from which r²SCAN+rVV10 relaxed it. A reconstruction may have been missed, and no other thickness was tried.", "The values leave out spin–orbit coupling."], "structure": {"cell": {"a": 5.081, "b": 4.876, "c": 11.518, "beta": 91.23}, "sites": [["Ba", "2e", 0.2286, 0.25, 0.2391], ["Ag", "2e", 0.2506, 0.25, 0.6365], ["Au", "2e", 0.8275, 0.25, 0.0016], ["Bi", "2e", 0.3186, 0.25, 0.8788], ["Bi", "2e", 0.7475, 0.25, 0.5031]], "relaxed_in": "r²SCAN+rVV10", "starting_structure": "a calculated one, made by putting other elements into a structure from the Materials Project or the Crystallography Open Database and relaxing it with the learned potential PET-OMat", "slab": {"atoms": 30, "thickness_A": 15.2, "surface_cell": {"a": 4.88, "b": 11.52, "gamma": 90.0}}}, "values": {"surface_energy_J_per_m2": 0.63, "work_function_eV": 3.97, "tensile_surface_stress_averaged_over_directions_N_per_m": 1.7, "outer_atoms_move_out_from_slab_middle_A": {"Bi": 0.23}}, "ground_state": {"method": "r²SCAN+rVV10", "program": "dft", "energy_above_hull_meV_per_atom": 52, "magnetic_order": "none"}, "notes_on_the_results": {"notes": ["Another cut of this face gives 0.71 J/m²."]}, "run_times": {"this_property": ["The learned potential PET-OMat, first guess at the structure, which DFT may not use (10 atoms): 9 s on 4 vCPUs (AMD EPYC).", "The learned potential PET-OMat, screening and relaxations of candidate slabs, 4 runs (at most 112 atoms): from 29 s (1 face) to 3.7 min (15 faces) on 16 vCPUs, summing to 5.7 min.", "r²SCAN+rVV10 relaxation in a fixed cell, 5 runs (cell with vacuum): from 33 s (10 atoms, 64 k-points, 5 steps) to 2.2 min (30 atoms, 32 k-points, 5 steps) on 16 vCPUs, summing to 5.6 min.", "r²SCAN+rVV10 single point, 9 runs: from 38 s (10 atoms, 132 k-points, cell with vacuum) to 88 s (20 atoms, 396 k-points) on 16 vCPUs, summing to 9.3 min.", "Together these used 5.5 vCPU-hours.", "These runs were for 5 cuts of its faces together."]}}